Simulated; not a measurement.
{"series": "ZrO2 with 4 Y on cation sites, 2 X on cation sites and 2 anion vacancies, in a cell of 32 formula units, stress-free", "what_changes": "the element X", "about": "These values are gathered from the members' own records, and the series may have further members that aren't given here. A pair of members is compared in the methods that have both. The methods disagree on it if two put it in opposite orders, each by more than any stated margin, and it's otherwise too close to tell if one is within that margin. Signs are counted likewise. A percentage is null where the mean size is within the margin. Agreement between methods doesn't show that they're right.", "quantities": [{"quantity": "the monoclinic (P2₁/c) phase's energy over the polar phase's, in meV per formula unit", "methods_and_checks": ["DFT, from structures that the learned potential PET-MAD proposed. Each semilocal functional has its own relaxations, and any other method is a single point on those of r²SCAN+rVV10. The nearest checks against measurements follow, for r²SCAN+rVV10. The tetragonal phase's energy over the monoclinic's at 0 K, against the heats of that change in hot HfO2 and ZrO2: 28% too high on 2 values (mark 30%); the change is 98% off. This missed our marks. Whether the dopants with which one lab found a high remanent polarisation (Y, La, Sr, Ba, Nd, Sm and Er) favour polar over monoclinic HfO2, at 6.25%, more than those with a low one (Al, Ga, In, Mg, Co and Ni): 42 of 42 pairs go the right way. This met our marks. The order within either group wasn't tested. Which way HfO2's phases move with more Y, Sr, Ba, Mg or Ce, against experiment: 5 of 6 go the right way. This met our marks. The wrong one is Mg's."], "members": [{"member": "Si", "note": "Its own record lists a doubt. The cell that is listed as the monoclinic phase is strongly distorted, and lies 32% of the way to the tetragonal phase.", "r²SCAN": -19.9, "PBEsol": -15.3, "LDA": 4.1, "HSE06": -32.5}, {"member": "Ge", "note": "Its own record lists a doubt. The cell that is listed as the polar phase is strongly distorted, and lies 25% of the way to the tetragonal phase.", "r²SCAN": -10.5, "PBEsol": -14.6, "LDA": 0.8, "HSE06": -22.0}, {"member": "Ce", "note": "The polar phase isn't kept in LDA. Its own record lists a doubt. The cell that is listed as the polar phase is strongly distorted, and lies 38% of the way to the tetragonal phase.", "r²SCAN": -9.1, "PBEsol": -8.2, "HSE06": -25.7}, {"member": "Ti", "note": "Its own record lists a doubt. The cell that is listed as the polar phase is strongly distorted, and lies 26% of the way to the antipolar phase.", "r²SCAN": -26.9, "PBEsol": -27.9, "HSE06": -38.8}]}, {"quantity": "the tetragonal (P4₂/nmc) phase's energy over the polar phase's, in meV per formula unit", "methods_and_checks": ["DFT, from structures that the learned potential PET-MAD proposed. Each semilocal functional has its own relaxations, and any other method is a single point on those of r²SCAN+rVV10. The nearest checks against measurements follow, for r²SCAN+rVV10. The tetragonal phase's energy over the monoclinic's at 0 K, against the heats of that change in hot HfO2 and ZrO2: 28% too high on 2 values (mark 30%); the change is 98% off. This missed our marks. Whether the dopants with which one lab found a high remanent polarisation (Y, La, Sr, Ba, Nd, Sm and Er) favour polar over monoclinic HfO2, at 6.25%, more than those with a low one (Al, Ga, In, Mg, Co and Ni): 42 of 42 pairs go the right way. This met our marks. The order within either group wasn't tested. Which way HfO2's phases move with more Y, Sr, Ba, Mg or Ce, against experiment: 5 of 6 go the right way. This met our marks. The wrong one is Mg's."], "members": [{"member": "Si", "note": "Its own record lists a doubt. Of the Hf and Zr that could have eight bonds in the tetragonal cell, fewer keep them in r²SCAN (46%) than in r²SCAN+rVV10 (72%). So that cell has distorted there, and part of the difference between the functionals is one of structure.", "PBEsol": -70.2, "LDA": -84.8, "HSE06": -72.0}, {"member": "Ge", "note": "Its own record lists a doubt. The cell that is listed as the polar phase is strongly distorted, and lies 25% of the way to the tetragonal phase.", "r²SCAN": -45.5, "PBEsol": -48.7, "LDA": -66.4, "HSE06": -44.1}, {"member": "Ce", "note": "The polar phase isn't kept in LDA. Its own record lists a doubt. The cell that is listed as the polar phase is strongly distorted, and lies 38% of the way to the tetragonal phase. Of the Hf and Zr that could have eight bonds in the tetragonal cell, fewer keep them in r²SCAN (46%) than in r²SCAN+rVV10 (77%). So that cell has distorted there, and part of the difference between the functionals is one of structure.", "PBEsol": -34.8, "HSE06": -30.5}, {"member": "Ti", "note": "Its own record lists a doubt. The cell that is listed as the polar phase is strongly distorted, and lies 26% of the way to the antipolar phase.", "r²SCAN": -24.0, "PBEsol": -27.4, "LDA": -44.3, "HSE06": -24.9}]}, {"quantity": "the polar phase's gap, in eV", "methods_and_checks": ["DFT, from structures that the learned potential PET-MAD proposed. Each semilocal functional has its own relaxations, and any other method is a single point on those of r²SCAN+rVV10. The gap counts a defect's level. The nearest checks against measurements follow. The HSE06 gap, against a film of Hf0.5Zr0.5O2: 6% too high on 1 value (mark 10%). This met our marks."], "members": [{"member": "Si", "r²SCAN+rVV10": 4.24, "r²SCAN": 4.24, "PBEsol": 3.74, "LDA": 3.77, "HSE06": 5.34}, {"member": "Ge", "note": "Its own record lists a doubt. The cell that is listed as the polar phase is strongly distorted, and lies 25% of the way to the tetragonal phase.", "r²SCAN+rVV10": 4.2, "r²SCAN": 4.21, "PBEsol": 3.66, "LDA": 3.68, "HSE06": 5.3}, {"member": "Ce", "note": "The polar phase isn't kept in LDA. Its own record lists a doubt. The cell that is listed as the polar phase is strongly distorted, and lies 38% of the way to the tetragonal phase.", "r²SCAN+rVV10": 2.13, "r²SCAN": 2.11, "PBEsol": 1.89, "HSE06": 3.58}, {"member": "Ti", "note": "Its own record lists a doubt. The cell that is listed as the polar phase is strongly distorted, and lies 26% of the way to the antipolar phase.", "r²SCAN+rVV10": 3.39, "r²SCAN": 3.38, "PBEsol": 3.01, "LDA": 3.02, "HSE06": 4.57}], "agreement": {"margin": 0.03, "all methods": {"on_each_member's_sign": {"agree": 4, "disagree": 0}, "on_each_pair's_order": {"agree": 5, "disagree": 0, "too_close_to_tell": 1}}, "r²SCAN against r²SCAN+rVV10": {"on_each_member's_sign": {"agree": 4, "disagree": 0}, "on_each_pair's_order": {"agree": 5, "disagree": 0, "too_close_to_tell": 1}, "mean_difference": -0.005, "mean_absolute_difference_in_changes_between_members_as_percent_of_their_mean_size": 1.4}, "PBEsol against r²SCAN+rVV10": {"on_each_member's_sign": {"agree": 4, "disagree": 0}, "on_each_pair's_order": {"agree": 6, "disagree": 0}, "mean_difference": -0.415, "mean_absolute_difference_as_percent_of_the_mean_size": 11.9, "mean_absolute_difference_in_changes_between_members_as_percent_of_their_mean_size": 14.3}, "HSE06 against r²SCAN+rVV10": {"on_each_member's_sign": {"agree": 4, "disagree": 0}, "on_each_pair's_order": {"agree": 6, "disagree": 0}, "mean_difference": 1.21, "mean_absolute_difference_as_percent_of_the_mean_size": 34.6, "mean_absolute_difference_in_changes_between_members_as_percent_of_their_mean_size": 15.8}, "LDA against r²SCAN+rVV10": {"on_each_member's_sign": {"agree": 3, "disagree": 0}, "on_each_pair's_order": {"agree": 3, "disagree": 0}, "mean_difference": -0.453, "mean_absolute_difference_as_percent_of_the_mean_size": 11.5, "mean_absolute_difference_in_changes_between_members_as_percent_of_their_mean_size": 17.6}}}, {"quantity": "the barrier to uniform reversal across the cation planes, in meV per formula unit", "methods_and_checks": ["DFT, from structures that the learned potential PET-MAD proposed. Each semilocal functional has its own relaxations, and any other method is a single point on those of r²SCAN+rVV10. A barrier is its top over the starting state, so it leaves out the larger climb from any lower structure on the way. Barriers have no measured values. The nearest checks against measurements follow, for r²SCAN+rVV10. The steepest slope of a uniform reversal's energy against its polarisation, on the route where it's least, against the coercive fields along c of (111) HfO2 films with Ce, Y or Zr: 7.7 times as large on 5 values (mark 50%). This missed our marks. Films switch by nuclei and moving walls."], "members": [{"member": "Si", "note": "Its own record lists a doubt. In r²SCAN, the reversed state of the route across the cation planes distorted past our own limits for counting it as that phase, or changed its variant.", "r²SCAN+rVV10": 171.6, "PBEsol": 160.6, "LDA": 168.1, "HSE06": 195.0}, {"member": "Ge", "note": "No value, as the reversed state relaxed to a structure nearer to the tetragonal phase."}, {"member": "Ce", "note": "No value, as the reversed state relaxed to a structure nearer to the tetragonal phase."}, {"member": "Ti", "note": "Its own record lists a doubt. The cell that is listed as the polar phase is strongly distorted, and lies 26% of the way to the antipolar phase.", "r²SCAN+rVV10": 134.6, "r²SCAN": 135.8, "PBEsol": 130.9, "LDA": 141.5, "HSE06": 145.1}], "agreement": {"margin": 2.0, "all methods": {"on_each_member's_sign": {"agree": 2, "disagree": 0}, "on_each_pair's_order": {"agree": 1, "disagree": 0}}, "PBEsol against r²SCAN+rVV10": {"on_each_member's_sign": {"agree": 2, "disagree": 0}, "on_each_pair's_order": {"agree": 1, "disagree": 0}, "mean_difference": -7.35, "mean_absolute_difference_as_percent_of_the_mean_size": 4.8, "mean_absolute_difference_in_changes_between_members_as_percent_of_their_mean_size": 19.7}, "LDA against r²SCAN+rVV10": {"on_each_member's_sign": {"agree": 2, "disagree": 0}, "on_each_pair's_order": {"agree": 1, "disagree": 0}, "mean_difference": 1.7, "mean_absolute_difference_as_percent_of_the_mean_size": 3.4, "mean_absolute_difference_in_changes_between_members_as_percent_of_their_mean_size": 28.1}, "HSE06 against r²SCAN+rVV10": {"on_each_member's_sign": {"agree": 2, "disagree": 0}, "on_each_pair's_order": {"agree": 1, "disagree": 0}, "mean_difference": 17.0, "mean_absolute_difference_as_percent_of_the_mean_size": 11.1, "mean_absolute_difference_in_changes_between_members_as_percent_of_their_mean_size": 34.9}}}, {"quantity": "the barrier on the lowest free path found, in meV per formula unit", "methods_and_checks": ["DFT, from structures that the learned potential PET-MAD proposed. Each semilocal functional has its own relaxations, and any other method is a single point on those of r²SCAN+rVV10. A barrier is its top over the starting state, so it leaves out the larger climb from any lower structure on the way. On a free path the rows of atoms needn't reverse in step, so its barrier depends on the cell's size. The main method is r²SCAN+rVV10. The other methods have only the saddle that is highest in the main one. Barriers have no measured values. The nearest checks against measurements follow, for r²SCAN+rVV10. The steepest slope of a uniform reversal's energy against its polarisation, on the route where it's least, against the coercive fields along c of (111) HfO2 films with Ce, Y or Zr: 7.7 times as large on 5 values (mark 50%). This missed our marks. Films switch by nuclei and moving walls."], "members": [{"member": "Si", "note": "Not every route had a reversed state to search towards.", "r²SCAN+rVV10": 73.7, "r²SCAN": 77.7, "PBEsol": 68.5, "LDA": 69.5, "HSE06": 84.2}, {"member": "Ge", "note": "No value, for a reason that its own record gives."}, {"member": "Ce", "note": "The polar phase isn't kept in LDA. Not every route had a reversed state to search towards. The free path began as the route by the tetragonal structure. Its own record lists a doubt. The cell that is listed as the polar phase is strongly distorted, and lies 38% of the way to the tetragonal phase. In r²SCAN and PBEsol no saddle was found near the free path's top, so it has no value there. On the route by the tetragonal structure, in r²SCAN+rVV10, r²SCAN and PBEsol, an atom ends on another site than its own, as when it fills a vacancy. That hop is part of the route's energies and of the charge that it moves.", "r²SCAN+rVV10": 8.3, "HSE06": 8.1}, {"member": "Ti", "note": "Not every route had a reversed state to search towards. Its own record lists a doubt. The cell that is listed as the polar phase is strongly distorted, and lies 26% of the way to the antipolar phase.", "r²SCAN+rVV10": 55.8, "r²SCAN": 53.4, "PBEsol": 52.0, "LDA": 56.4, "HSE06": 54.2}], "agreement": {"margin": 2.0, "all methods": {"on_each_member's_sign": {"agree": 3, "disagree": 0}, "on_each_pair's_order": {"agree": 3, "disagree": 0}}, "HSE06 against r²SCAN+rVV10": {"on_each_member's_sign": {"agree": 3, "disagree": 0}, "on_each_pair's_order": {"agree": 3, "disagree": 0}, "mean_difference": 2.9, "mean_absolute_difference_as_percent_of_the_mean_size": 8.9, "mean_absolute_difference_in_changes_between_members_as_percent_of_their_mean_size": 18.5}, "r²SCAN against r²SCAN+rVV10": {"on_each_member's_sign": {"agree": 2, "disagree": 0}, "on_each_pair's_order": {"agree": 1, "disagree": 0}, "mean_difference": 0.8, "mean_absolute_difference_as_percent_of_the_mean_size": 4.9, "mean_absolute_difference_in_changes_between_members_as_percent_of_their_mean_size": 35.8}, "PBEsol against r²SCAN+rVV10": {"on_each_member's_sign": {"agree": 2, "disagree": 0}, "on_each_pair's_order": {"agree": 1, "disagree": 0}, "mean_difference": -4.5, "mean_absolute_difference_as_percent_of_the_mean_size": 6.9, "mean_absolute_difference_in_changes_between_members_as_percent_of_their_mean_size": 7.8}, "LDA against r²SCAN+rVV10": {"on_each_member's_sign": {"agree": 2, "disagree": 0}, "on_each_pair's_order": {"agree": 1, "disagree": 0}, "mean_difference": -1.8, "mean_absolute_difference_as_percent_of_the_mean_size": 3.7, "mean_absolute_difference_in_changes_between_members_as_percent_of_their_mean_size": 26.8}}}, {"quantity": "the polarisation that reverses across the cation planes, in μC/cm²", "methods_and_checks": ["DFT, from structures that the learned potential PET-MAD proposed. Each semilocal functional has its own relaxations, and any other method is a single point on those of r²SCAN+rVV10. The nearest checks against measurements follow, for r²SCAN+rVV10. The polarisation by the tetragonal route, against spontaneous ones inferred from Y-doped HfO2 films: 12% off on 3 values (mark 20%). This met our marks. That polarisation, against √3 times the remanent one of (111) HfO2 films with Ce, Y or Zr: 2.1 times as large on 5 values (mark 20%); the changes are 46% off; 2 of 2 go the right way. This missed our marks. A remanent value counts only the part of a film that is polar and switches."], "members": [{"member": "Si", "note": "Its own record lists a doubt. In r²SCAN, the reversed state of the route across the cation planes distorted past our own limits for counting it as that phase, or changed its variant.", "r²SCAN+rVV10": 76.5, "PBEsol": 76.7, "LDA": 77.9}, {"member": "Ge", "note": "No value, as the reversed state relaxed to a structure nearer to the tetragonal phase."}, {"member": "Ce", "note": "No value, as the reversed state relaxed to a structure nearer to the tetragonal phase."}, {"member": "Ti", "note": "Its own record lists a doubt. The cell that is listed as the polar phase is strongly distorted, and lies 26% of the way to the antipolar phase.", "r²SCAN+rVV10": 70.5, "r²SCAN": 70.9, "PBEsol": 70.3, "LDA": 71.9}], "agreement": {"all methods": {"on_each_member's_sign": {"agree": 2, "disagree": 0}, "on_each_pair's_order": {"agree": 1, "disagree": 0}}, "PBEsol against r²SCAN+rVV10": {"on_each_member's_sign": {"agree": 2, "disagree": 0}, "on_each_pair's_order": {"agree": 1, "disagree": 0}, "mean_difference": 0.0, "mean_absolute_difference_in_changes_between_members_as_percent_of_their_mean_size": 6.7}, "LDA against r²SCAN+rVV10": {"on_each_member's_sign": {"agree": 2, "disagree": 0}, "on_each_pair's_order": {"agree": 1, "disagree": 0}, "mean_difference": 1.4, "mean_absolute_difference_as_percent_of_the_mean_size": 1.9, "mean_absolute_difference_in_changes_between_members_as_percent_of_their_mean_size": 0.0}}}]}